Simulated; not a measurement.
{"film": "amorphous Ga–Zn oxide (Ga:Zn = 1:5)", "defect": "an oxygen vacancy", "method": "Plane-wave PAW DFT in VASP 6.6.1, with the potentials In_d, Ga_d_GW, Zn, O and H, at 450 eV, in a periodic amorphous cell of about 72 metal atoms, made self-consistent at the one k-point (¼, ¼, ¼). Each run begins with a rough one in PBEsol, which in a charged cell gives a BRMIX warning, as it starts from neutral atoms. Every run is a single point at a structure that r²SCAN relaxed in our DFT code, in a cell that a learned potential had quenched. A defect's structure is a minimum from a search about one site. It needn't be the lowest there, nor its charge the stable one. The cell has one defect for about 100 O, and a uniform background cancels any charge. Its O are matched to the perfect film's by the least movement, which also names any vacant site, and a distance from the defect is from the nearest of that site and its H. r²SCAN and LAK are meta-GGAs, and HSE06 is a screened hybrid. A hyperfine coupling, as ESR or ENDOR sees it, is between the cell's one unpaired electron and a nucleus, with the atoms at rest, scalar relativity and no spin–orbit coupling. It has an isotropic (Fermi contact) part and a dipolar one, and its principal values include both. The core's polarisation is included for O, and left out for the metals. The nuclear g-factors are 5.586 for ¹H, −0.758 for ¹⁷O, 1.231 for ¹¹⁵In, 1.344 for ⁶⁹Ga and 0.350 for ⁶⁷Zn, from PySCF's table. An atom's spin is that within its own sphere, so the atoms' spins add up to less than one, and H's small sphere holds only about 37% of a neutral H atom's. The spread is the share of the atoms over which the spin lies, by the participation ratio of their spins' sizes. The pattern's standard deviation is that in field of all the ESR lines together, resolved splittings included, from the couplings of all the cell's In, Ga and H, taken as those isotopes, over all directions, at a g of 2 and in a much greater field. It isn't one line's width, and where one nucleus gives most of it, ESR may see separate lines. In, Ga and Zn count as bonded to O within 2.65, 2.35 and 2.5 Å, and to H within 2.45, 2.2 and 2.25, and H to O within 1.3.", "film's_making": "The film is modelled by 7 cubic, periodic and stoichiometric cells of 150 atoms, with no surface and no hydrogen of their own. A learned potential cooled each from a melt, at 30 K/ps from 1,900 to 700 K, at no pressure. Most compositions were cooled more slowly, but those like this one then tend to crystallise. 1 more of this film's cells was dropped for beginning to crystallise. r²SCAN relaxed the cells to zero pressure, though a cube keeps a shear stress of about 1 GPa, and aged them: it put a vacancy (neutral, and +2) or a proton at each O, or a hydride beside each metal atom, relaxed, undid that and relaxed again, and kept any form that was over 0.04 eV lower with no O–O or metal–metal bond. A wider search can still find lower ones. A sputtered or ALD film isn't made so, and its structure may differ.", "known_errors": "Such a form is almost never the stable one, and many sites have none. Of about 2,100, 99% lay over the mean of the two neighbouring charges in HSE06, and a neutral H atom by 1.7 to 3.2 eV. In eight small radicals in r²SCAN, each element's largest principal values were on average within 3% of those of PySCF with all electrons. In another, whose spin lies in a p orbital of O, r²SCAN's isotropic part there was 50% too large, and HSE06's 4%. At a Zn with spin in its d shell, the core's term that is left out can exceed the isotropic coupling. In six defects' cells in r²SCAN, four k-points moved the largest isotropic coupling by at most 3%, though in three the gap closed, so a larger cell, which wasn't tried, might not hold the electron so. LAK's and HSE06's values are at r²SCAN's structure, and would differ at their own. No second code has repeated a film.", "lab_check": "Against the largest principal values at ten nuclei, of interstitial Zn in ZnSe, H in CaF₂, muonium in MgO and the radicals ZnH, GaO and InO, HSE06's median miss was 5%, with eight within 30%, which passes our bars of 15% and three quarters. r²SCAN's was 5%, and LAK's 6%. But the only Ga and In among them, in GaO and InO, were 46 and 68% too small in HSE06, 30 and 44% in r²SCAN, and 10 and 12% in LAK. We found no measured coupling of a vacancy, or in a film.", "series": "Hyperfine couplings: oxygen vacancies in amorphous Ga–Zn oxide (Ga:Zn = 1:5)", "cell": {"name": "cell 3, site 84, from a later search", "atoms_with_no_defect": "Ga12 Zn60 O78", "side_Å": 12.41, "film's_density_g/cm³": 5.27}, "charge": "+1", "metals_about_the_vacant_site_in_the_perfect_film": "Ga2Zn", "atoms_within_4_Å_of_the_defect_or_described_below,_by_their_numbers_in_this_cell,_xyz_in_Å": "the vacant site: 0.00 0.00 0.00; Ga 4: 0.39 -0.50 -1.51; Zn 31: 1.46 1.11 0.73; O 106: 0.64 0.76 2.53; O 132: 0.84 1.03 -2.47; O 94: -1.10 -1.61 2.06; Ga 9: -2.43 -0.54 1.43; O 112: -1.12 -0.93 -2.50; O 108: 1.68 -1.84 -1.48; O 114: -2.93 -0.19 -0.32; O 90: 2.98 -0.10 0.42; Zn 59: 2.23 -1.98 0.44; O 91: -2.30 1.29 1.76; O 86: 1.32 2.95 0.16; Ga 3: 0.47 -1.12 3.16; Zn 54: 0.63 2.91 -1.66; Ga 5: -2.86 -0.46 -2.13; Zn 24: -3.19 1.68 0.00; O 142: 2.15 -1.59 2.53; Zn 20: -1.01 1.50 3.26; Zn 42: -1.03 1.37 -3.56; Zn 28: 2.50 0.77 -3.42", "electrons": "one more than O²⁻, OH⁻, H⁻ and H₂ need", "spin's_spread": {"r²SCAN": 0.044, "LAK": 0.046, "HSE06": 0.037}, "atom_with_the_most_spin_in_its_sphere": {"r²SCAN": "Ga 4", "LAK": "Ga 4", "HSE06": "Ga 4"}, "nuclei,_which_are_any_H_and_the_atoms_with_the_most_spin_or_contact_density": [{"nucleus": "⁶⁹Ga of atom 4", "neighbours": "O at 1.86, 1.86 and 1.87 Å; nearest metal Zn at 2.96 Å", "from_the_defect_Å": 1.63, "in_the_perfect_film": "O at 1.82, 1.84, 1.84 and 1.85 Å; nearest metal Zn at 3.05 Å", "moved_from_there_Å": 0.19, "spin_in_s,_p_and_d": {"r²SCAN": "0.100 0.105 0.008", "LAK": "0.102 0.103 0.006", "HSE06": "0.105 0.109 0.010"}, "isotropic_coupling_MHz": {"r²SCAN": 1926, "LAK": 1983, "HSE06": 2006}, "principal_values_MHz": {"r²SCAN": [1856, 1859, 2065], "LAK": [1909, 1912, 2129], "HSE06": [1932, 1935, 2152]}}, {"nucleus": "¹⁷O of atom 132", "neighbours_(and_how_many_O_each_metal_has)": "Ga at 1.87 Å (3 O), Zn at 1.92 Å (4 O), Zn at 2.06 Å (4 O), Zn at 2.19 Å (4 O)", "from_the_defect_Å": 2.81, "in_the_perfect_film": "Ga at 1.85 Å (4 O), Zn at 1.91 Å (4 O), Zn at 2.06 Å (4 O), Zn at 2.22 Å (5 O)", "moved_from_there_Å": 0.07, "spin_in_s,_p_and_d": {"r²SCAN": "0.007 0.064 0.000", "LAK": "0.007 0.066 0.000", "HSE06": "0.007 0.064 0.000"}, "isotropic_coupling_MHz": {"r²SCAN": -58.5, "LAK": -60.5, "HSE06": -60.8}, "principal_values_MHz": {"r²SCAN": [-45.4, -45.7, -84.5], "LAK": [-48.0, -48.2, -85.2], "HSE06": [-47.3, -47.8, -87.3]}}, {"nucleus": "¹⁷O of atom 108", "neighbours_(and_how_many_O_each_metal_has)": "Ga at 1.86 Å (3 O), Zn at 2.01 Å (4 O), Zn at 2.04 Å (4 O), Zn at 2.05 Å (4 O)", "from_the_defect_Å": 2.9, "in_the_perfect_film": "Ga at 1.84 Å (4 O), Zn at 2.02 Å (4 O), Zn at 2.02 Å (4 O), Zn at 2.05 Å (4 O)", "moved_from_there_Å": 0.03, "spin_in_s,_p_and_d": {"r²SCAN": "0.006 0.058 0.000", "LAK": "0.006 0.061 0.000", "HSE06": "0.006 0.057 0.000"}, "isotropic_coupling_MHz": {"r²SCAN": -51.1, "LAK": -53.8, "HSE06": -54.1}, "principal_values_MHz": {"r²SCAN": [-39.0, -39.3, -75.0], "LAK": [-42.1, -42.4, -76.8], "HSE06": [-41.9, -42.4, -78.0]}}, {"nucleus": "⁶⁷Zn of atom 31", "neighbours": "O at 1.93, 1.97 and 2.01 Å; nearest metal Zn at 2.93 Å", "from_the_defect_Å": 1.97, "in_the_perfect_film": "O at 1.94, 1.98, 2.02 and 2.05 Å; nearest metal Zn at 2.96 Å", "moved_from_there_Å": 0.09, "spin_in_s,_p_and_d": {"r²SCAN": "0.011 0.022 0.014", "LAK": "0.009 0.021 0.015", "HSE06": "0.013 0.023 0.012"}, "isotropic_coupling_MHz": {"r²SCAN": 47.5, "LAK": 37.8, "HSE06": 53.6}, "principal_values_MHz": {"r²SCAN": [41.0, 42.5, 59.0], "LAK": [30.9, 32.4, 50.2], "HSE06": [47.1, 48.4, 65.2]}}, {"nucleus": "⁶⁷Zn of atom 28", "neighbours": "O at 1.92, 1.98, 2.03 and 2.05 Å; nearest metal Zn at 2.85 Å", "from_the_defect_Å": 4.3, "in_the_perfect_film": "O at 1.91, 1.96, 2.04 and 2.08 Å; nearest metal Zn at 2.86 Å", "moved_from_there_Å": 0.04, "spin_in_s,_p_and_d": {"r²SCAN": "0.002 0.002 0.001", "LAK": "0.002 0.002 0.001", "HSE06": "0.002 0.002 0.001"}, "isotropic_coupling_MHz": {"r²SCAN": 10.1, "LAK": 8.8, "HSE06": 9.4}, "principal_values_MHz": {"r²SCAN": [9.5, 9.7, 11.2], "LAK": [8.2, 8.3, 9.9], "HSE06": [8.9, 9.0, 10.4]}}, {"nucleus": "⁶⁷Zn of atom 59", "neighbours": "O at 1.90, 2.01, 2.02 and 2.13 Å; nearest metal Zn at 2.85 Å", "from_the_defect_Å": 3.02, "in_the_perfect_film": "O at 1.91, 2.01, 2.02 and 2.14 Å; nearest metal Zn at 2.85 Å", "moved_from_there_Å": 0.09, "spin_in_s,_p_and_d": {"r²SCAN": "-0.002 -0.002 0.003", "LAK": "-0.002 -0.002 0.003", "HSE06": "-0.002 -0.001 0.002"}, "isotropic_coupling_MHz": {"r²SCAN": -8.7, "LAK": -9.1, "HSE06": -7.0}, "principal_values_MHz": {"r²SCAN": [-7.7, -9.0, -9.4], "LAK": [-8.1, -9.4, -9.8], "HSE06": [-6.1, -7.3, -7.6]}}], "ESR_pattern's_standard_deviation_mT": {"whole": {"r²SCAN": 77.0, "LAK": 79.3, "HSE06": 80.2}, "without_the_nucleus_that_adds_most": {"r²SCAN": 0.5, "LAK": 0.6, "HSE06": 0.4}}, "run_times": ["r²SCAN single point with spin, and hyperfine couplings, in VASP (149 atoms): 1,323 s on 16 vCPUs (AMD EPYC).", "LAK single point with spin, and hyperfine couplings, in VASP (149 atoms): 1,102 s on 16 vCPUs (AMD EPYC).", "HSE06 single point with spin, and hyperfine couplings, in VASP (149 atoms): 3,013 s on 32 vCPUs (Intel Xeon)."]}